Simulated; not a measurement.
{"formula": "TiMo3B4", "space_group": "Amm2", "property": "Bader charges", "method": {"name": "r²SCAN, with Bader's analysis of the density", "program": "our DFT code", "known_error": "In our tests on over 100 crystals, our DFT code's and VASP's mean charges of an element differed by 0.01 e in the median, and by about 0.3 e at most, in perchlorates, where our DFT code's match a calculation with all the electrons."}, "notes": ["Sites are numbered by element in the order of the structure's list, and are given only where an element's atoms differ by 0.05 e or more.", "A Bader charge is not an oxidation state: in a salt it's usually smaller, and in an alloy it also counts how the atoms share the space.", "Our own script averages the atoms' charges, and gives any maximum of the density on a bond between two like atoms of a non-metal or metalloid to those atoms.", "Electrons between the atoms, as in an electride, count as an atom's unless the density has a maximum there."], "values": {"mean_charges_e": {"Ti": 1.44, "Mo": 0.66, "B": -0.85}, "charges_of_unlike_sites_e": {"Mo1": 0.73, "Mo2": 0.62, "B1": -0.87, "B2": -0.79, "B3": -0.88}, "mean_basin_volumes_Å3": {"Ti": 8.5, "Mo": 13.1, "B": 8.6}}, "structure": {"cell": {"a": 6.154, "b": 3.161, "c": 8.44}, "sites": [["Ti", "2a", 0, 0, 0], ["Mo", "2b", 0.5, 0, 0.004], ["Mo", "4c", 0.25, 0, 0.2939], ["B", "2a", 0, 0, 0.7051], ["B", "2b", 0.5, 0, 0.7092], ["B", "4c", 0.2474, 0, 0.5875]], "relaxed_in": "r²SCAN", "starting_structure": "a calculated one, made by putting other elements into a structure from the Materials Project or the Crystallography Open Database and relaxing it with the learned potential PET-OMat"}, "ground_state": {"method": "r²SCAN", "program": "our DFT code", "energy_above_hull_meV_per_atom": 5, "magnetic_order": "none"}, "run_times": {"this_property": ["Our DFT code, r²SCAN single point with Bader charges (8 atoms, 1,024 k-points): 28 s on 4 vCPUs (AMD EPYC)."]}}